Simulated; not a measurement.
{"formula": "MgF2", "space_group": "Pa-3", "property": "phonon spectrum", "method": {"name": "harmonic phonons by finite displacements in r²SCAN", "program": "The DFT code for the forces and phonopy 4.13 for the interpolation, with our own scripts for the force constants and sums", "known_error": "In our tests of r²SCAN on insulators without moments, the highest optical frequency at Γ, without any longitudinal shift, was typically 1.3% from the measured one (91 crystals) and the entropy at 298 K 1.2% (62), with nine in ten within about 6 and 4%, but one soft polar mode was 30% too low."}, "notes": ["The force constants are from frozen waves at 6 distinct wavevectors, on a superlattice that is at least 17 Å across.", "The LO–TO splitting is from Born charges and ε∞ found by perturbation theory with r²SCAN.", "The optical frequencies at Γ are without the shift of the longitudinal modes.", "The sums over the modes are given whether or not the crystal survives to each temperature, and leave out anharmonicity and thermal expansion.", "An instability between the calculated wavevectors could be missed, as could a weak one to a uniform strain.", "The Debye temperature is that of a Debye spectrum with the same mean frequency, and can lie far from the usual one, which rests on the sound waves.", "The dispersion's lines are in the reciprocal axes of the conventional cell, and run from Γ up to the wave that doubles the primitive cell. A point with * is interpolated, which is least sure for the lowest branches, and can make a real mode imaginary. At ζ = 0 the longitudinal modes have their shift for that direction.", "The remaining notes are on the crystal's structure and ground state.", "A real form can lie above another if it is made at high pressure or temperature. DFT can also misrank two forms, as r²SCAN puts rutile above anatase, and hcp Co above bcc.", "The gap of a halide in r²SCAN is typically 25 to 35% too narrow, by our tests."], "values": {"has_imaginary_modes": false, "highest_frequency_cm-1": 608, "optical_frequencies_at_gamma_cm-1": [126, 126, 126, 197, 241, 241, 241, 243, 264, 264, 285, 285, 287, 287, 287, 314, 365, 365, 365, 378, 378, 378, 423, 423, 423, 441, 441, 441, 450, 450, 466, 466, 466], "highest_longitudinal_frequency_at_gamma_cm-1": 608, "frequencies_at_zone_boundary_cm-1": {"X": [118, 118, 136, 136, 180, 180, 202, 202, 227, 227, 250, 250, 258, 258, 322, 322, 327, 327, 340, 340, 357, 357, 367, 367, 390, 390, 421, 421, 421, 421, 446, 446, 452, 452, 560, 560], "M": [149, 149, 149, 149, 195, 195, 195, 195, 225, 225, 225, 225, 286, 286, 286, 286, 348, 348, 348, 348, 366, 366, 366, 366, 399, 399, 399, 399, 428, 428, 428, 428, 509, 509, 509, 509], "R": [155, 155, 155, 155, 203, 203, 203, 203, 214, 214, 214, 214, 268, 268, 268, 268, 320, 320, 320, 320, 392, 392, 392, 392, 431, 431, 431, 431, 438, 438, 438, 438, 485, 485, 485, 485]}, "dispersion_cm-1": {"(ζ, 0, 0)": {"ζ = 0": [0, 0, 0, 126, 126, 161, 197, 241, 241, 241, 243, 264, 264, 285, 285, 287, 287, 295, 314, 365, 365, 378, 378, 378, 408, 423, 423, 441, 441, 441, 450, 450, 459, 466, 466, 608], "ζ = 1/4*": [68, 70, 127, 145, 147, 155, 196, 204, 225, 235, 236, 254, 282, 288, 301, 304, 313, 320, 331, 346, 354, 361, 371, 381, 392, 398, 421, 430, 436, 442, 444, 450, 455, 456, 510, 595], "ζ = 1/2": [118, 118, 136, 136, 180, 180, 202, 202, 227, 227, 250, 250, 258, 258, 322, 322, 327, 327, 340, 340, 357, 357, 367, 367, 390, 390, 421, 421, 421, 421, 446, 446, 452, 452, 560, 560]}, "(ζ, ζ, 0)": {"ζ = 0": [0, 0, 0, 126, 126, 161, 197, 241, 241, 241, 243, 264, 264, 285, 285, 287, 287, 295, 314, 365, 365, 378, 378, 378, 408, 423, 423, 441, 441, 441, 450, 450, 459, 466, 466, 608], "ζ = 1/4": [98, 99, 139, 162, 165, 165, 192, 197, 208, 235, 245, 255, 259, 286, 293, 306, 332, 341, 344, 348, 357, 364, 370, 380, 384, 392, 406, 422, 428, 436, 438, 443, 454, 496, 498, 581], "ζ = 1/2": [149, 149, 149, 149, 195, 195, 195, 195, 225, 225, 225, 225, 286, 286, 286, 286, 348, 348, 348, 348, 366, 366, 366, 366, 399, 399, 399, 399, 428, 428, 428, 428, 509, 509, 509, 509]}, "(ζ, ζ, ζ)": {"ζ = 0": [0, 0, 0, 126, 126, 161, 197, 241, 241, 241, 243, 264, 264, 285, 285, 287, 287, 295, 314, 365, 365, 378, 378, 378, 408, 423, 423, 441, 441, 441, 450, 450, 459, 466, 466, 608], "ζ = 1/4*": [114, 114, 153, 160, 160, 178, 206, 209, 220, 220, 244, 244, 264, 279, 291, 291, 328, 330, 330, 353, 353, 381, 382, 382, 400, 400, 407, 422, 427, 427, 437, 437, 482, 482, 489, 568], "ζ = 1/2": [155, 155, 155, 155, 203, 203, 203, 203, 214, 214, 214, 214, 268, 268, 268, 268, 320, 320, 320, 320, 392, 392, 392, 392, 431, 431, 431, 431, 438, 438, 438, 438, 485, 485, 485, 485]}}, "density_of_states": {"bin_width_cm-1": 40, "percent_of_modes": [0, 1, 2, 8, 9, 10, 9, 6, 13, 12, 15, 8, 3, 2, 1, 0]}, "mean_frequency_cm-1": 321, "mean_frequency_by_element_cm-1": {"Mg": 326, "F": 319}, "debye_temperature_of_the_mean_frequency_K": 616, "widest_gap_cm-1": 0, "zero_point_energy_meV_per_atom": 59.7, "vibrational_free_energy_meV_per_atom": {"50 K": 60, "100 K": 59, "200 K": 51, "298 K": 36, "600 K": -49, "1000 K": -218}, "vibrational_entropy_J_per_K_mol_atoms": {"50 K": 0.5, "100 K": 3.2, "200 K": 11.3, "298 K": 18.6, "600 K": 34.1, "1000 K": 46.4}, "isochoric_heat_capacity_J_per_K_mol_atoms": {"50 K": 1.6, "100 K": 7.1, "200 K": 16.2, "298 K": 20.2, "600 K": 23.6, "1000 K": 24.4}, "isochoric_specific_heat_at_298_K_J_per_g_K": 0.973, "mean_on_site_force_constant_N_per_m": {"Mg": 174, "F": 128}, "rms_displacement_along_one_axis_at_298_K_Å": {"Mg": 0.078, "F": 0.086}, "rms_displacement_along_one_axis_at_0_K_Å": {"Mg": 0.051, "F": 0.058}}, "measured": ["Measured on MgF2 (tetragonal, P42/mnm): Debye temperature 535 K (single crystal).", "Measured on MgF2 (P42/mnm): heat capacity 61.6 J/(mol K), or 20.5 J/(K·mol of atoms) (298 K).", "Measured on MgF2 (P42/mnm): heat capacity 61.6 J/(mol K) (298 K).", "Measured on MgF2 (P42/mnm): highest zone-centre phonon 515 cm⁻¹ (polarized Raman scattering at room temperature).", "Measured on MgF2 (rutile, P42/mnm): highest zone-centre phonon 511.2 cm⁻¹ (single crystal, 300 K, Raman spectroscopy).", "Measured on MgF2 (rutile, P42/mnm): standard entropy 57.2 J/(mol K) (298 K).", "Measured on MgF2 (sellaite, P42/mnm): standard entropy 57.24 J/(mol K) (298 K)."], "structure": {"cell": {"a": 4.936}, "sites": [["Mg", "4a", 0, 0, 0], ["F", "8c", 0.341, 0.341, 0.341]], "relaxed_in": "r²SCAN", "starting_structure": "a calculated one from the Materials Project"}, "ground_state": {"method": "r²SCAN", "program": "dft", "energy_above_hull_meV_per_atom": 57, "magnetic_order": "none"}, "notes_on_the_results": {"notes": ["The zone's boundary is listed only where a wave doubles the cell. The softest mode there has 71% of its kinetic energy on F and 29% on Mg, and moves the atoms mostly across the wavevector. F moves furthest.", "The spectrum has no gap wider than 6 cm⁻¹.", "The remaining notes are on the crystal's structure and ground state.", "The crystal lies 57 meV per atom above another structure of this formula, one from the Materials Project in space group P4_2/mnm."]}, "run_times": {"this_property": ["r²SCAN single point, 5 runs (12 atoms, 128 k-points): 5 to 16 s each on 4 vCPUs (AMD EPYC), summing to 52 s.", "r²SCAN single point, 31 runs: from 8 s (24 atoms, 64 k-points) to 32 s (48 atoms, 32 k-points) on 16 vCPUs (AMD EPYC), summing to 9.3 min.", "r²SCAN DFPT permittivity and Born charges with their ground state (12 atoms, 5×5×5 k-mesh, further k-points of its own for the field's response): 5 s on 16 vCPUs (AMD EPYC).", "phonopy, phonon spectrum and thermal properties from given force constants (12 atoms): 3 s on 4 vCPUs (AMD EPYC).", "phonopy, phonon density of states from given force constants (12 atoms): 2 s on 4 vCPUs (AMD EPYC).", "phonopy, phonon dispersion from given force constants (12 atoms): 2 s on 4 vCPUs (AMD EPYC).", "Together these used 2.6 vCPU-hours."]}}